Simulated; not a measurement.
{"formula": "Sc3Cu4Si4", "space_group": "Immm", "property": "Bader charges", "method": {"name": "r²SCAN, with Bader's analysis of the density", "program": "our DFT code", "known_error": "In our tests on over 100 crystals, our DFT code's and VASP's mean charges of an element differed by 0.01 e in the median, and by about 0.3 e at most, in perchlorates, where our DFT code's match a calculation with all the electrons."}, "notes": ["Sites are numbered by element in the order of the structure's list, and are given only where an element's atoms differ by 0.05 e or more.", "A Bader charge is not an oxidation state: in a salt it's usually smaller, and in an alloy it also counts how the atoms share the space.", "Our own script averages the atoms' charges, and gives any maximum of the density on a bond between two like atoms of a non-metal or metalloid to those atoms.", "Electrons between the atoms, as in an electride, count as an atom's unless the density has a maximum there."], "structure": {"cell": {"a": 3.942, "b": 6.388, "c": 13.025}, "sites": [["Sc", "2a", 0, 0, 0], ["Sc", "4j", 0.5, 0, 0.3734], ["Cu", "8l", 0, 0.306, 0.3282], ["Si", "4h", 0, 0.187, 0.5], ["Si", "4i", 0, 0, 0.2167]], "relaxed_in": "r²SCAN", "starting_structure": "a calculated one from the Materials Project"}, "values": {"mean_charges_e": {"Sc": 1.57, "Cu": -0.39, "Si": -0.79}, "charges_of_unlike_sites_e": {"Si1": -1.05, "Si2": -0.52}, "mean_basin_volumes_Å3": {"Sc": 10.9, "Cu": 13.9, "Si": 18.9}}, "ground_state": {"method": "r²SCAN", "program": "our DFT code", "energy_above_hull_meV_per_atom": 0, "magnetic_order": "none"}, "run_times": {"this_property": ["Our DFT code, r²SCAN single point with Bader charges (11 atoms, 512 k-points): 33 s on 4 vCPUs (AMD EPYC)."]}}